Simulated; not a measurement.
{"formula": "Ti2TaNi2Al5", "space_group": "P4/mbm", "property": "orbital make-up of the electronic states", "method": {"name": "r²SCAN, with Löwdin's projections of the states", "program": "our DFT code", "known_error": "In our tests on 61 crystals, our DFT code and VASP agreed within 0.05 eV on a centre and 1 point on a share nine times in ten, but another choice of orbitals often changes a share by 10 to 60% of itself, and typically moves a centre by 0.1 eV, or by 0.3 for an early metal's d and 0.7 for a metal's p."}, "notes": ["Our DFT code projects the states on free atoms' orbitals, made orthogonal by Löwdin's method, and our own script averages over energy, so counts and shares are approximate.", "A shell's centre is the mean energy of the middle 80% of its filled states, over all its element's atoms, and its marks are the means around their 10% and 90% points. Its count includes its share of the bonds, so a formally empty shell has one too.", "Energies are from the Fermi level, and states are counted down to −12 eV, or −17 for Ti 3d, Ta 5d and Al 3p. A shell may have gaps between its marks, so its centre is a mean and needn't be a level. Weight in a distant band can pull a mark far out, and the centre too.", "Densities of states are of both spins, and are converged to about 5%, except beside narrow peaks and in dips. Those at the Fermi level are averaged over about 0.1 eV, so beside a steep edge they take in its tail.", "The rest of the states lies in shells that aren't named, such as most elements' outer s, or in no orbital, as between the atoms. Most metals' empty p shells aren't projected on, so their neighbours' counts and shares take in part of that weight.", "These states are calculated without spin–orbit coupling, which would split Ta 5d."], "values": {"filled_shells": {"Ti 3d": {"electrons_per_atom": 2.8, "centre_eV": -1.99, "lower_mark_eV": -4.7, "upper_mark_eV": -0.3}, "Ta 5d": {"electrons_per_atom": 4.4, "centre_eV": -2.35, "lower_mark_eV": -5.3, "upper_mark_eV": -0.6}, "Ni 3d": {"electrons_per_atom": 8.9, "centre_eV": -2.82, "lower_mark_eV": -4.0, "upper_mark_eV": -1.5}, "Al 3p": {"electrons_per_atom": 2.4, "centre_eV": -3.93, "lower_mark_eV": -7.8, "upper_mark_eV": -1.2}}, "states_at_the_fermi_level_per_eV_per_atom": 0.65, "mean_states_per_eV_per_atom_in_ranges_from_the_fermi_level": {"−1.5 to 0 eV": 0.5, "−0.3 to 0 eV": 0.59, "0 to 0.3 eV": 0.69, "0 to 1.5 eV": 0.84}, "shares_at_the_fermi_level_percent": {"Ti 3d": 42, "Al 3p": 19, "Ni 3d": 18, "Ta 5d": 13, "the rest": 8}, "states_at_the_fermi_level_per_eV_per_atom_of_its_element": {"Ti 3d": 1.37, "Ta 5d": 0.86, "Ni 3d": 0.58, "Al 3p": 0.24}}, "structure": {"cell": {"a": 8.643, "c": 3.925}, "sites": [["Ti", "4g", 0.1768, 0.6768, 0], ["Ta", "2a", 0, 0, 0], ["Ni", "4g", 0.3806, 0.8806, 0], ["Al", "2c", 0, 0.5, 0.5], ["Al", "8j", 0.0701, 0.2099, 0.5]], "relaxed_in": "r²SCAN", "starting_structure": "a calculated one from the Alexandria database"}, "ground_state": {"method": "r²SCAN", "program": "our DFT code", "energy_above_hull_meV_per_atom": 104, "magnetic_order": "none"}, "notes_on_the_results": {"notes": ["Within 1.5 eV of the Fermi level the density of states, per eV and atom and averaged over about 0.1 eV, is highest (1.16) at +1.35 eV. Within 1.5 eV of the Fermi level it is lowest (0.22) at −0.45 eV."]}, "run_times": {"this_property": ["Our DFT code, r²SCAN single point with density of states (20 atoms, 144 k-points, 1,088-point k-mesh for the density of states): 75 s on 16 vCPUs (Intel Xeon)."]}}